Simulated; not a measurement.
{"formula": "TaVB4", "space_group": "Immm", "property": "orbital make-up of the electronic states", "method": {"name": "r²SCAN, with Löwdin's projections of the states", "program": "our DFT code", "known_error": "In our tests on 61 crystals, our DFT code and VASP agreed within 0.05 eV on a centre and 1 point on a share nine times in ten, but another choice of orbitals often changes a share by 10 to 60% of itself, and typically moves a centre by 0.1 eV, or by 0.3 for an early metal's d and 0.7 for a metal's p."}, "notes": ["Our DFT code projects the states on free atoms' orbitals, made orthogonal by Löwdin's method, and our own script averages over energy, so counts and shares are approximate.", "A shell's centre is the mean energy of the middle 80% of its filled states, over all its element's atoms, and its marks are the means around their 10% and 90% points. Its count includes its share of the bonds, so a formally empty shell has one too.", "Energies are from the Fermi level, and states are counted down to −17 eV. A shell may have gaps between its marks, so its centre is a mean and needn't be a level. Weight in a distant band can pull a mark far out, and the centre too.", "Densities of states are of both spins, and are converged to about 5%, except beside narrow peaks and in dips. Those at the Fermi level are averaged over about 0.1 eV, so beside a steep edge they take in its tail.", "The rest of the states lies in shells that aren't named, such as most elements' outer s, or in no orbital, as between the atoms. Most metals' empty p shells aren't projected on, so their neighbours' counts and shares take in part of that weight.", "These states are calculated without spin–orbit coupling, which would split Ta 5d.", "The remaining notes are on the crystal's structure and ground state.", "r²SCAN can give a metal moments that are too large, or that the real one lacks, and can choose the wrong order."], "caution": "The crystal's structure or ground state is in some doubt; see the notes after the results.", "values": {"filled_shells": {"Ta 5d": {"electrons_per_atom": 3.9, "centre_eV": -5.17, "lower_mark_eV": -10.7, "upper_mark_eV": -1.4}, "V 3d": {"electrons_per_atom": 3.9, "centre_eV": -3.0, "lower_mark_eV": -7.4, "upper_mark_eV": -0.3}, "B 2p": {"electrons_per_atom": 2.6, "centre_eV": -6.42, "lower_mark_eV": -11.2, "upper_mark_eV": -3.4}}, "states_at_the_fermi_level_per_eV_per_atom": 0.25, "mean_states_per_eV_per_atom_in_ranges_from_the_fermi_level": {"−1.5 to 0 eV": 0.23, "−0.3 to 0 eV": 0.29, "0 to 0.3 eV": 0.29, "0 to 1.5 eV": 0.5}, "shares_at_the_fermi_level_percent": {"V 3d": 59, "Ta 5d": 22, "B 2p": 17, "the rest": 2}, "states_at_the_fermi_level_per_eV_per_atom_of_its_element": {"Ta 5d": 0.33, "V 3d": 0.9, "B 2p": 0.064}}, "structure": {"cell": {"a": 3.041, "b": 5.266, "c": 6.42}, "sites": [["Ta", "2a", 0, 0, 0], ["V", "2c", 0.5, 0.5, 0], ["B", "8l", 0, 0.3333, 0.2473]], "relaxed_in": "r²SCAN", "starting_structure": "a calculated one from the Open Quantum Materials Database"}, "ground_state": {"method": "r²SCAN", "program": "our DFT code", "energy_above_hull_meV_per_atom": 42, "magnetic_order": "antiferromagnetic"}, "notes_on_the_results": {"notes": ["Within 1.5 eV of the Fermi level the density of states, per eV and atom and averaged over about 0.1 eV, is highest (0.70) at +1.35 eV. Within 1.5 eV of the Fermi level it is lowest (0.066) at the lower end of that range.", "The remaining notes are on the crystal's structure and ground state.", "Another structure of this formula, one from the Materials Project in space group P6/mmm, lies 6 meV per atom below the crystal."]}, "run_times": {"this_property": ["Our DFT code, r²SCAN single point with density of states (12 atoms, 567 k-points, 3,328-point k-mesh for the density of states, spin-polarised): 48 s on 16 vCPUs (AMD EPYC)."]}}